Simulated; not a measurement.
{"material": "amorphous Ta₇₄Si₁₈Ge₈ oxide", "nominal_atomic_percent": {"Ge": 2.37, "O": 70.33, "Si": 5.34, "Ta": 21.96}, "how_its_cells_were_made": "The learned potential PET-MAD-S 1.6 cooled 6 melts of about 100 atoms (starting temperature 4100 to 4500 K) at 90 to 98 K/ps, with its pressure corrected to DFT's, to 45% of their starting temperature, and then to 300 K in a few ps. VASP, in r²SCAN+rVV10 without spin, then relaxed each glass's atoms and volume at 0 K. Springs kept the hot anions from pairing. So fast a quench leaves more disorder than a real glass has, and the composition may really crystallise or unmix.", "cell": "Number 1 of 6. One cell's values scatter about the glass's.", "atoms_in_the_cell": {"Ge": 2, "O": 69, "Si": 5, "Ta": 22}, "structure": {"method": "A learned potential's quench, last relaxed in r²SCAN+rVV10 by our DFT code.", "cubic_cell_side_angstrom": 11.429, "positions_angstrom": {"Ge": [[8.82, 10.62, 5.81], [9.23, 3.93, 1.88]], "O": [[4.68, 0.97, 5.93], [5.1, 8.71, 7.66], [1.35, 2.05, 10.1], [5.9, 6.02, 0.36], [7.44, 6.62, 7.7], [7.75, 3.83, 0.97], [10.0, 2.98, 9.78], [3.79, 9.89, 5.61], [10.74, 7.35, 0.38], [4.75, 10.41, 3.02], [9.54, 5.29, 6.63], [5.58, 3.23, 10.92], [2.16, 11.15, 4.16], [9.7, 6.36, 9.48], [2.75, 8.56, 3.2], [8.85, 3.27, 3.49], [7.28, 8.88, 9.69], [0.1, 1.16, 5.48], [7.29, 10.29, 6.61], [3.71, 1.71, 3.36], [2.27, 7.9, 5.92], [0.18, 4.4, 7.88], [9.76, 5.49, 2.5], [3.54, 3.42, 5.69], [9.58, 8.43, 2.5], [5.74, 9.08, 0.78], [1.67, 8.27, 10.57], [1.45, 10.08, 6.62], [3.51, 5.1, 10.71], [6.11, 4.84, 2.94], [8.85, 0.51, 4.69], [8.05, 7.32, 0.58], [2.21, 1.27, 7.25], [6.39, 7.74, 5.49], [9.25, 9.49, 0.06], [2.94, 11.37, 11.27], [10.51, 6.99, 4.63], [10.78, 8.98, 9.42], [4.81, 7.68, 10.03], [10.92, 3.87, 4.78], [8.87, 8.61, 7.75], [10.14, 10.78, 6.95], [1.32, 5.88, 9.84], [4.09, 5.8, 4.58], [9.38, 0.11, 9.64], [6.08, 4.91, 5.93], [5.49, 7.51, 3.06], [10.98, 1.78, 7.95], [1.71, 2.35, 1.67], [11.14, 0.92, 0.43], [4.16, 3.59, 1.63], [3.13, 10.31, 8.63], [8.98, 9.09, 4.95], [3.5, 7.55, 0.86], [7.93, 5.85, 4.49], [10.95, 1.53, 2.98], [1.85, 5.34, 5.89], [5.41, 3.19, 7.85], [2.37, 4.06, 3.51], [5.51, 5.32, 9.07], [0.06, 9.3, 4.13], [10.68, 3.34, 1.14], [8.11, 3.91, 8.37], [2.85, 7.23, 8.33], [3.88, 1.88, 9.14], [0.66, 11.32, 9.08], [0.12, 7.07, 7.84], [2.94, 4.23, 8.19], [9.24, 2.6, 6.32]], "Si": [[9.41, 8.11, 0.94], [2.98, 2.92, 2.51], [2.95, 4.71, 4.87], [0.12, 2.01, 1.57], [10.13, 8.46, 4.01]], "Ta": [[11.01, 1.4, 10.01], [3.84, 2.21, 7.04], [3.13, 6.98, 10.49], [6.84, 8.47, 7.09], [0.1, 7.34, 10.1], [3.22, 8.99, 7.32], [10.06, 2.05, 4.59], [9.11, 9.74, 9.62], [6.42, 7.83, 11.07], [0.43, 0.22, 7.06], [5.9, 4.34, 1.11], [1.86, 9.27, 4.7], [6.65, 4.78, 7.69], [3.95, 0.08, 4.32], [4.41, 3.82, 9.62], [2.53, 0.5, 9.68], [9.95, 3.44, 7.85], [6.01, 6.07, 4.37], [9.65, 6.83, 7.74], [9.72, 5.28, 4.41], [4.39, 8.64, 2.2], [1.65, 5.55, 7.76]]}}, "density": {"method": "The volume that VASP's r²SCAN+rVV10 gave after the learned potential's quench.", "known_error": "It was 4% from the measured density (root mean square) in 45 oxide glasses and dense films.", "g_per_cm3": 5.97}, "thermal_conductivity": {"method": "Calculated by the harmonic theory of Allen and Feldman, in r²SCAN+rVV10 without spin, by our plane-wave PAW DFT code. That relaxed the cell's atoms again at its volume, to 0.003 eV/Å, and found its force constants by perturbation theory, at 500 eV and Γ. They were interpolated to 4×4×4 wavevectors, with the long-ranged forces of the Born charges. A mode's diffusivity sums its couplings to the others by the heat flux, and we gave that sum's delta function a Gaussian's standard deviation of 1.2 meV, which is four spacings of the lower half of the modes. The modes have Bose–Einstein statistics, and the structure is frozen at every temperature. Anharmonicity, the long free paths of sound waves, any electrons' heat and a film's interfaces are left out.", "known_error": "It usually reads low, and it failed its check on films. For about 55 bulk oxide glasses at room temperature, it gave a median 0.8 of the measured value, and 0.65 to 1.1 for eight in ten. About a quarter of those were measured as diffusivities, which we multiplied by our own heat capacities. For 19 oxide and nitride films the median was 0.8 too, but that range was 0.5 to 1.6, and it predicted the changes between one laboratory's films no better than assuming none. In–Zn and In–Ga–Zn oxides read 0.45 to 0.75, and no oxide of Hf or Zr could be checked. Other temperatures are nearly unchecked, and the cold values can be much lower still, as Si₃N₄'s was at 100 K.", "at_300_k_w_per_m_k": 0.554, "along_x_y_and_z_at_300_k_w_per_m_k": [0.6, 0.486, 0.574], "by_temperature_w_per_m_k": {"100 K": 0.296, "150 K": 0.391, "200 K": 0.461, "250 K": 0.513, "300 K": 0.554, "400 K": 0.609, "500 K": 0.642, "600 K": 0.664}}, "dielectric_response": {"method": "Perturbation theory in r²SCAN+rVV10 by our DFT code, on a shifted 2×2×2 mesh, with the ions' part from the harmonic modes at Γ. One soft mode can dominate that part in a cell.", "known_error": "These weren't themselves checked against measurements. In 356 oxide cells both constants were a median 2% above those of a method in VASP, whose static constant erred by about 25% against measured oxides. That one was 1.6 to 1.8 times too high for five of nine films with much La or Zr, and only 0.4 to 0.6 of the four highest measured constants, those of Nb₂O₅, SrTa₂O₆, LaLuO₃ and a bismuth borate.", "electronic_dielectric_constant": 3.49, "static_dielectric_constant": 12.7, "mean_born_charges_e": {"Ge": 3.59, "O": -2.21, "Si": 3.94, "Ta": 5.72}}, "run_times": ["r²SCAN+rVV10 relaxation, perturbation theory with a field and Allen–Feldman sums in our DFT code (98 atoms): 652 s on 16 vCPUs (AMD EPYC)."]}